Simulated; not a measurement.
{"formula": "Co2Al5", "space_group": "P6_3/mmc", "property": "sound speeds, the Debye temperature, and rough estimates of the thermal conductivity", "method": {"name": "Christoffel's equation for sound, starting from the crystal as relaxed in PBE+D3", "program": "dft", "run_in": "PBE+D3", "by_quantity": ["Debye temperature, longitudinal speed of sound, transverse speed of sound: PBE+D3, from the elastic constants"], "in_general": "The elastic constants, from strained cells in the ground state's own method, give the speeds and the Debye temperature. Cahill's model gives the conductivity of a glass, and Slack's formula a rough one for the crystal, with no scattering calculated and the anharmonicity guessed from Poisson's ratio. In our test on 51 measured crystals, with r²SCAN's elastic constants, Slack's was typically off by a factor of 2.6, either way. The ground state's own program gives the stresses. Our own scripts fit the elastic constants to them, and apply the published formulas."}, "structure": {"cell": {"a": 7.582, "c": 7.502}, "sites": [["Co", "2c", "1/3", "2/3", 0.25], ["Co", "6h", 0.8732, 0.7464, 0.25], ["Al", "2a", 0, 0, 0], ["Al", "6h", 0.5328, 0.0656, 0.25], ["Al", "12k", 0.1948, 0.3896, 0.0592]], "relaxed_in": "PBE+D3", "starting_structure": "a measured one from the Crystallography Open Database"}, "values": {"longitudinal_sound_speed_of_a_polycrystal_in_km/s": 7.65, "shear_sound_speed_of_a_polycrystal_in_km/s": 4.55, "Debye_mean_of_the_sound_speeds_in_km/s": 5.03, "highest_sound_speed_in_any_direction_in_km/s": 7.97, "lowest_sound_speed_in_any_direction_in_km/s": 4.2, "acoustic_impedance_of_a_polycrystal_in_MRayl": 34.4, "Debye_temperature_from_the_elastic_constants_in_K": 632, "least_lattice_thermal_conductivity_at_300_K_by_Cahill's_model_in_W/(m_K)": 1.3, "lattice_thermal_conductivity_at_300_K_by_Slack's_formula_in_W/(m_K)": null}, "notes_on_the_results": {"notes": ["Sound, from the elastic constants by the DFT code's PBE+D3: in a polycrystal 7.65 km/s lengthwise and 4.55 in shear, from a bulk modulus of 139 GPa, a shear modulus of 93.2 GPa and a density of 4.50 g/cm³. Its acoustic impedance is 34.4 MRayl.", "The three waves' speeds in km/s are 7.43, 4.81 and 4.20 along a; 7.97, 4.81 and 4.81 along c. Over all directions they range from 4.20 to 7.97.", "Debye temperature: 632 K, from a mean speed of 5.03 km/s, which is over the single crystal's directions and weights the slowest waves most.", "Cahill's model gives 1.30 W/(m K) at 300 K for the conductivity that its lattice would have as a glass, which is roughly the least that it could have.", "In PBE+D3 it is a metal, whose electrons carry and scatter heat, so Slack's estimate is left out."]}, "run_times": {"this_calculation": ["PBE+D3 relaxation in a fixed cell for the elastic constants, 4 runs (28 atoms, 9×9×9 k-mesh): from 20 s (3 steps) to 2.2 min (5 steps) on 16 vCPUs (AMD EPYC), summing to 5.3 min."]}}